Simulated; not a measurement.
{"formula": "Tl3Bi2CrSe6", "space_group": "C2/m", "property": "effective masses", "method": {"name": "r²SCAN+rVV10 without spin–orbit coupling or phonons, as the bare bands' conductivity masses, averaged over each edge's carriers at 300 K", "program": "The DFT code and BoltzTraP2 26.3.1", "known_error": "We have no test on magnets, whose masses depend strongly on the functional."}, "notes": ["A carrier's mass is the harmonic mean over directions.", "The distance to the next band is the least at one k-point, among the states within 0.1 eV of the edge.", "A density-of-states mass is that of one band with both spins which would hold as many carriers.", "Spin–orbit coupling on its heavy atoms can change the masses markedly.", "The moments are held in their order, which a real crystal may have lost at 300 K. Another order, even of nearly the same energy, can halve or double a heavy mass.", "Coordinates of k are in the reciprocal axes of the conventional cell.", "The remaining notes are on the crystal's structure and ground state.", "Without spin–orbit coupling, the gap in r²SCAN+rVV10 of a compound of Pb, Bi or Po can be far wider than the real one, as it is in PbTe and Bi₂Te₃.", "With spin–orbit coupling a gap in r²SCAN+rVV10 is usually too narrow, so it needn't be nearer the real one than the gap without.", "r²SCAN+rVV10 can choose the wrong magnetic order, or give one to a crystal that really has none."], "caution": "Some of these results are doubtful; see the notes after them.", "values": {"electron_mass_mₑ": 0.42, "electron_masses_by_direction_mₑ": {"at 6° from [10−1]": 0.29, "at 12° from [101]": 0.5, "along b": 0.57}, "electron_density_of_states_mass_mₑ": 0.6, "effective_density_of_conduction_states_at_300_K_per_cm3": 1.2e+19, "conduction_bottom_at": "zone-boundary point k = (0, 1, 0.5)", "distance_to_the_next_conduction_band_of_its_spin_eV": 0.18, "distance_to_the_conduction_bottom_of_the_other_spin_eV": 0.38, "hole_mass_mₑ": 0.58, "hole_masses_by_direction_mₑ": {"at 7° from [10−1]": 0.5, "at 14° from [101]": 0.59, "along b": 0.68}, "hole_density_of_states_mass_mₑ": 0.5, "effective_density_of_valence_states_at_300_K_per_cm3": 8.8e+18, "valence_top_at": "zone-boundary point k = (0, 0, 0.5)", "distance_to_the_next_valence_band_of_its_spin_eV": 0.26, "distance_to_the_valence_top_of_the_other_spin_eV": 0.03}, "structure": {"cell": {"a": 7.112, "b": 12.224, "c": 7.895, "beta": 107.1}, "sites": [["Tl", "2a", 0, 0, 0], ["Tl", "4g", 0, 0.3225, 0], ["Bi", "4h", 0, 0.166, 0.5], ["Cr", "2d", 0, 0.5, 0.5], ["Se", "4i", 0.2728, 0, 0.711], ["Se", "8j", 0.2141, 0.3511, 0.7]], "relaxed_in": "r²SCAN+rVV10", "starting_structure": "a calculated one from the Alexandria database"}, "ground_state": {"method": "r²SCAN+rVV10", "program": "dft", "energy_above_hull_meV_per_atom": 27, "magnetic_order": "ferromagnetic", "kind_of_order_is_decided_in_this_method": false}, "notes_on_the_results": {"notes": ["The real crystal may be a metal, without these band edges.", "The remaining notes are on the crystal's structure and ground state.", "The magnetic order is undecided, since the lowest states are too close to rank with confidence.", "The gap depends on the order: in r²SCAN+rVV10 and on the same k-points, another state, with opposed spins and no net moment, has a gap that is 0.22 eV wider."]}, "run_times": {"this_property": ["r²SCAN+rVV10 single point with band energies, 6 runs (12 atoms, 192 k-points, spin-polarised): from 26 s (bands at 55 k-points) to 97 s (bands at 320 k-points) on 16 vCPUs (Intel Xeon), summing to 6.5 min.", "BoltzTraP2, band interpolation and Boltzmann transport (12 atoms, 6 bands, 698 irreducible k-points): 34 s on 4 vCPUs (AMD EPYC).", "Together these used 1.8 vCPU-hours."]}}